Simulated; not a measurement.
{"formula": "VO2", "space_group": "P1", "property": "relaxed structure and formation energy", "method": {"name": "r²SCAN+U (U = 1 eV on V)", "program": "dft", "known_error": "On oxides and halides with a U in our tests, it missed measured formation enthalpies by 0.03 eV per atom and volumes by 1% on average. Its competing phases and elements may have used any of our builds. Put on one zero, their energies agreed within 0.13 meV per atom in nine of ten, but about one magnetic run in fifty ended in another state."}, "notes": ["A learned potential took the relaxation's first steps, and DFT finished it. No distortion of lower symmetry was looked for, except any that an order of spins or orbitals brings, so the crystal may be unstable against one.", "The hull is built from a list of measured and predicted phases of these elements, in the same method. Most of those were relaxed by a learned potential and then loosely by DFT, which in a few left the potential's cell as it was.", "The energies of the metals with a U, and of O₂, F₂ and Cl₂, each have a shift that is fitted to measured formation enthalpies.", "A label such as V1 counts that element's sites, in the structure's order.", "The formation energy is relative to V's fitted energy and O₂'s fitted energy.", "In our tests on six oxides and oxyhalides of Ti or V with one d electron, the gap in r²SCAN with a U was 0.1 to 0.7 eV too narrow in three, but about 0.8 too wide in the three whose measured gaps are only 0.1 to 0.2 eV.", "r²SCAN+U can choose the wrong magnetic order, or give one to a crystal that really has none.", "A U can give moments to a compound with one d electron that really has none, as it does the metal SrVO₃, and VO₂, whose ions really pair.", "With a U, an order of the d orbitals can distort a crystal far more than it really does."], "caution": "Some of these results are doubtful; see the notes after them.", "values": {"formation_energy_eV_per_atom": -2.432, "energy_above_hull_meV_per_atom": 33, "band_gap_eV": 0.42, "gap_is_direct": false, "least_direct_gap_eV": 0.46, "density_g_per_cm3": 4.52, "volume_Å3_per_atom": 10.15, "magnetic_order": "ferromagnetic", "kind_of_order_is_decided_in_this_method": true, "net_moment_μB_per_formula_unit": 1.0, "dimensions_of_bonding": 3, "is_polar": true, "nearest_neighbours_Å": {"V–O": 1.71}, "neighbours": {"V1, V2, V4, V5, V6 and V7": "6 O at 1.74 to 2.12 Å [VO₆ octahedron, uneven bonds, angles 75 to 102°]", "V3": "6 O (5 at 1.71 to 2.03 and 1 at 2.30 Å) [VO₆ octahedron, uneven bonds, angles 74 to 101°]", "O1, O2, O3 and O4": "3 V (1 at 1.71 to 1.77 and 2 at 2.02 to 2.12 Å)", "O5, O6, O8, O9 and O11": "3 V at 1.82 to 2.05 Å", "O7 and O12": "3 V at 1.89 to 1.93 Å", "O10": "3 V (1 at 1.86, 1 at 1.87 and 1 at 2.11 Å, the nearest two 131° apart)", "O13": "3 V (1 at 1.74, 1 at 1.94 and 1 at 2.30 Å, the nearest two 132° apart)", "O14": "3 V (2 at 1.93 and 1 at 2.00 Å)"}, "shortest_distances_of_other_pairs_Å": {"V–V": 2.7}, "lowest_mixture_of_other_formulas": [{"formula": "V8O15", "space_group": "P-1", "share_of_atoms": 0.548, "formation_energy_eV_per_atom": -2.483, "structure_is_from": "the Materials Project"}, {"formula": "V6O13", "space_group": "C2/m", "share_of_atoms": 0.452, "formation_energy_eV_per_atom": -2.405, "structure_is_from": "the Materials Project"}], "energy_above_that_mixture_meV_per_atom": 15}, "measured": ["Measured on VO2 (phase not stated): band gap 0.6 eV (insulating phase).", "Measured on VO2 (monoclinic): band gap 0.7 eV (semiconducting phase below 67 C).", "Measured on VO2 (monoclinic M1, P21/c): band gap 0.7 eV (approximate, insulating phase below 68 C).", "Measured on VO2 (P21/c): density 4.654 g/cm³.", "Measured on VO2 (P21/c): density 4.65 g/cm³ (specific gravity).", "Measured on V2O4 (P21/c): density 4.65 g/cm³.", "Measured on V2O4 (P21/c): formation enthalpy -342 kcal/mol, or -2.47 eV/atom (298 K).", "Measured on VO2 (P21/c): formation enthalpy -2.466 eV/atom (298 K, Kubaschewski thermochemical tables).", "Measured on V2O4 (P21/c): formation enthalpy -342 kcal/mol (298 K).", "Measured on VO2 (P21/c): volume 9.79 Å³/atom (diffraction).", "Measured on VO2 (P21/c): volume 9.84 Å³/atom (diffraction)."], "structure": {"cell": {"a": 4.527, "b": 7.328, "c": 7.349, "alpha": 60.96, "beta": 89.51, "gamma": 89.96}, "sites": [["V", "1a", 0, 0, 0], ["V", "1a", 0.0004, 0.6836, 0.8184], ["V", "1a", 0.4875, 0.601, 0.2102], ["V", "1a", 0.4916, 0.391, 0.688], ["V", "1a", 0.5051, 0.8527, 0.4249], ["V", "1a", 0.5069, 0.2873, 0.1165], ["V", "1a", 0.9883, 0.1641, 0.5202], ["O", "1a", 0.2331, 0.8999, 0.5714], ["O", "1a", 0.2362, 0.1947, 0.732], ["O", "1a", 0.2385, 0.7512, 0.0238], ["O", "1a", 0.2531, 0.0412, 0.1554], ["O", "1a", 0.2626, 0.4765, 0.8712], ["O", "1a", 0.2699, 0.3287, 0.296], ["O", "1a", 0.3213, 0.6066, 0.444], ["O", "1a", 0.7294, 0.2265, 0.9277], ["O", "1a", 0.7292, 0.813, 0.2033], ["O", "1a", 0.7349, 0.6551, 0.6425], ["O", "1a", 0.7393, 0.0944, 0.3472], ["O", "1a", 0.749, 0.5218, 0.0557], ["O", "1a", 0.7506, 0.363, 0.4919], ["O", "1a", 0.8374, 0.9432, 0.7805]], "relaxed_in": "r²SCAN+U (U = 1 eV on V)", "before_relaxation": {"source": "a calculated one from the Open Quantum Materials Database", "space_group": "P3", "cell": {"a": 7.41, "c": 4.474}, "sites": [["V", "1a", 0, 0, 0], ["V", "3d", 0.1173, 0.4245, 0.9989], ["V", "3d", 0.41, 0.2904, 0.5009], ["O", "1b", "1/3", "2/3", 0.2004], ["O", "1c", "2/3", "1/3", 0.6863], ["O", "3d", 0.0515, 0.8196, 0.2286], ["O", "3d", 0.0973, 0.6318, 0.7583], ["O", "3d", 0.2337, 0.0544, 0.7581], ["O", "3d", 0.4694, 0.0921, 0.2617]]}}, "notes_on_the_results": {"notes": ["The crystal's relaxation began in space group P3 with 21 atoms in the primitive cell, and didn't keep that symmetry.", "Through its 6 O, each V shares edges with 2 to 3 V, and corners with 6 to 8 V (V–O–V 126 to 137°).", "The crystal lies 33 meV per atom above another structure of this formula, one from our own calculations in space group P2_1/c. That structure has a formation energy of −2.465 eV per atom and 9.8 Å³ per atom, and is listed with 12 atoms in its primitive cell. On its own mesh of k-points, that structure's gap is 0.6 eV in r²SCAN+U (a full calculation may find another magnetic order, and a gap that differs by about 1 eV).", "Another structure of this formula, a measured one (COD 3000344) in space group P2_1/c, lies 24 meV per atom below the crystal.", "Occupations of the d shells' natural orbitals, out of 1 for each spin, with U = 1 eV on V: V6, majority 0.92, 0.42, 0.35, 0.28, 0.26 and minority 0.30, 0.27, 0.16, 0.15, 0.11; V5, majority 0.94, 0.36, 0.32, 0.29, 0.24 and minority 0.30, 0.27, 0.18, 0.17, 0.10; V3, majority 0.83, 0.36, 0.33, 0.32, 0.27 and minority 0.30, 0.29, 0.20, 0.19, 0.11; V4, majority 0.94, 0.36, 0.31, 0.29, 0.25 and minority 0.30, 0.27, 0.18, 0.17, 0.10. Other sites are left out.", "The electrons with a U may settle in several states, and this is the lowest that a search found in this cell. The orbitals with a U have less symmetry than the starting structure, and the atoms were free to follow.", "The band gap is indirect, from the zone-boundary point k = (0, 0, 0.5) to the zone-boundary point k = (0, 0.5, 0). Both edges of the gap belong to the majority spin. The least direct gap within one spin lies at the zone-boundary point k = (0, 0, 0.5). Here k is in the reciprocal axes of the conventional cell."]}, "run_times": {"relaxation_and_ground_state": ["The learned potential PET-OMat, first guess at the structure, which DFT may not use (21 atoms): 9 s on 4 vCPUs (AMD EPYC).", "r²SCAN+U single point (21 atoms, 36 k-points, spin-polarised): 55 s on 4 vCPUs (AMD EPYC).", "r²SCAN+U search for the lowest filling of the orbitals, 3 runs (21 atoms, spin-polarised, light settings): from 31 s (12 k-points) to 4.7 min (16 k-points) on 4 vCPUs (AMD EPYC), summing to 8.7 min.", "r²SCAN+U single point, 3 runs (21 atoms, 36 k-points, spin-polarised): 62 to 91 s each on 4 vCPUs (AMD EPYC), summing to 3.8 min.", "r²SCAN+U single point, 56 runs: from 10 s (21 atoms, 96 k-points, light settings) to 88 s (21 atoms, 288 k-points, spin-polarised) on 16 vCPUs (AMD EPYC), summing to 33 min.", "r²SCAN+U relaxation, 6 runs (21 atoms, spin-polarised): from 75 s (96 k-points, 7 steps) to 4.3 min (112 k-points, 18 steps) on 16 vCPUs (AMD EPYC), summing to 12 min.", "r²SCAN+U single point with band energies, 3 runs (21 atoms, 200 k-points, spin-polarised): from 45 s (bands at 15 k-points) to 79 s (bands at 317 k-points) on 16 vCPUs (AMD EPYC), summing to 3.1 min.", "Together these used 14 vCPU-hours."]}}